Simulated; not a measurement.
{"formula": "BaSb2B4O12", "space_group": "C2/c", "property": "effective masses", "method": {"name": "r²SCAN without spin–orbit coupling or phonons, as the bare bands' conductivity masses, averaged over each edge's carriers at 300 K", "program": "The DFT code and BoltzTraP2 26.3.1", "known_error": "We have no test on bands as narrow as its holes', whose masses depend strongly on the functional, and whose real carriers often hop as small polarons, while in our tests the electrons' masses of 12 semiconductors were 8% off HSE06's."}, "notes": ["A carrier's mass is the harmonic mean over directions.", "The distance to the next band is the least at one k-point, among the states within 0.1 eV of the edge.", "A density-of-states mass gives the effective density of states at 300 K, and can lie under the conductivity mass where a band isn't parabolic.", "Coordinates of k are in the reciprocal axes of the conventional cell.", "The remaining notes are on the crystal's structure and ground state.", "The gap in r²SCAN is typically 20 to 30% too narrow, by our tests."], "structure": {"cell": {"a": 6.982, "b": 11.857, "c": 11.108, "beta": 102.64}, "sites": [["Ba", "4e", 0, 0.5339, 0.25], ["Sb", "4c", 0.25, 0.25, 0], ["Sb", "4e", 0, 0.1924, 0.25], ["B", "8f", 0.1175, 0.0273, 0.8915], ["B", "8f", 0.1482, 0.1719, 0.6203], ["O", "8f", 0.0279, 0.2617, 0.5872], ["O", "8f", 0.0768, 0.0621, 0.6232], ["O", "8f", 0.1531, 0.3186, 0.3423], ["O", "8f", 0.1627, 0.0768, 0.3543], ["O", "8f", 0.1939, 0.1824, 0.1486], ["O", "8f", 0.2255, 0.4049, 0.0624]], "relaxed_in": "r²SCAN", "starting_structure": "a measured one from the Crystallography Open Database"}, "values": {"electron_mass_mₑ": 0.71, "electron_masses_by_direction_mₑ": {"along b": 0.61, "at 15° from c": 0.63, "at 15° from the normal to the bc plane": 1.0}, "electron_density_of_states_mass_mₑ": 0.7, "effective_density_of_conduction_states_at_300_K_per_cm3": 1.5e+19, "conduction_bottom_at": "Γ", "distance_to_the_next_conduction_band_eV": 0.81, "hole_mass_mₑ": 6.0, "hole_masses_by_direction_mₑ": {"at 3° from a": 4.6, "along b": 4.8, "at 3° from the normal to the ab plane": 13}, "hole_density_of_states_mass_mₑ": 4.6, "effective_density_of_valence_states_at_300_K_per_cm3": 2.5e+20, "valence_top_at": "zone-boundary point k = (0, 1, 0)", "distance_to_the_next_valence_band_eV": 0.0}, "ground_state": {"method": "r²SCAN", "program": "dft", "energy_above_hull_meV_per_atom": 0, "magnetic_order": "none"}, "run_times": {"this_property": ["r²SCAN single point with band energies, 5 runs (38 atoms, 24 k-points): from 17 s (bands at 42 k-points) to 65 s (bands at 320 k-points) on 16 vCPUs (AMD EPYC), summing to 3.8 min.", "BoltzTraP2, band interpolation and Boltzmann transport (38 atoms, 8 bands, 459 irreducible k-points): 4 s on 4 vCPUs (AMD EPYC).", "Together these used 61 vCPU-minutes."]}}